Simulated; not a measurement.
{"formula": "RuP3", "space_group": "P-1", "property": "self-trapping of a carrier as a small polaron", "of": {"carrier": "hole"}, "method": {"name": "r²SCAN supercell at one k-point, searched from several distortions in PBEsol, with the carrier's self-interaction avoided by taking its energy from an orbital of the distorted, neutral cell and its forces from a run with a twentieth of it, and corrected for the cell's size", "program": "VASP 6.6.1, with our DFT code for the permittivities, and pydefect 0.10.1 for the correction", "known_error": "In 34 cases in oxides and halides, of which only three were free holes, it agreed with measurement on whether a carrier traps itself."}, "notes": ["The remaining notes are on the crystal's structure and ground state.", "The gap in r²SCAN is typically 20 to 30% too narrow, by our tests."], "caution": "Some of these results are doubtful; see the notes after them.", "structure": {"cell": {"a": 5.895, "b": 5.953, "c": 8.118, "alpha": 68.66, "beta": 70.26, "gamma": 72.78}, "sites": [["Ru", "2i", 0.2232, 0.3664, 0.0437], ["Ru", "2i", 0.2726, 0.0699, 0.6278], ["P", "2i", 0.1604, 0.7815, 0.3424], ["P", "2i", 0.1774, 0.6619, 0.7658], ["P", "2i", 0.1825, 0.0519, 0.9409], ["P", "2i", 0.3068, 0.4713, 0.5521], ["P", "2i", 0.3297, 0.0814, 0.3195], ["P", "2i", 0.3476, 0.6832, 0.0855]], "relaxed_in": "r²SCAN", "starting_structure": "a calculated one from the Materials Project"}, "values": {"trapping_energy_eV": null}, "ground_state": {"method": "r²SCAN", "program": "our DFT code", "energy_above_hull_meV_per_atom": 0, "magnetic_order": "none"}, "notes_on_the_results": {"notes": ["The supercell has 64 atoms, and its images lie 9.5 Å apart. In that cell, at one mean-value k-point, away from Γ, VASP relaxed seven starting distortions with PBEsol, in which none gave a state that counts as trapped, and then the likeliest of them with r²SCAN. In r²SCAN, at that k-point, the undistorted cell's highest filled orbital is 85% on Ru and 15% on P, counting only what lies within spheres about the atoms. The hole's level is the energy of the highest filled orbital of the distorted, neutral cell.", "Self-trapping energy: not settled, since from one starting structure its level reached the other band edge, which a semilocal gap puts too near, and the method can't follow it there.", "No starting structure that finished left the hole localised."]}, "run_times": {"this_property": ["Our DFT code, r²SCAN single point (16 atoms, 48 k-points): 12 s on 4 vCPUs (AMD EPYC).", "Our DFT code, r²SCAN DFPT Γ-point phonons, permittivity and Born charges with their ground state (16 atoms, 112 k-points, further k-points of its own for the field's response): 2.4 min on 16 vCPUs (AMD EPYC)."]}}